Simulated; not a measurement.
{"formula": "Y2Ru5Ga9", "space_group": "I4/mmm", "property": "Mössbauer parameters", "of": {"nucleus": "99Ru"}, "method": {"name": "r²SCAN", "program": "dft", "known_error": "In our tests its isomer shifts missed 11 measured ones by 0.06 mm/s on average, of a range of 1.9."}, "notes": ["The parameters are for atoms at rest. Velocities are for the γ ray of 89.4 keV. The coupling is eQVzz, for the excited level's tabulated quadrupole moment Q of +231 mb (Stone, IAEA, INDC(NDS)-0833, 2021). A site's number counts its element's sites in the structure's order.", "The isomer shift is against Ru metal, from the density at the nucleus by a straight line that is fitted to the measured shifts of 11 sites. Four of those are complex ions, which we calculated in salts of our own choice. We haven't compared this nucleus's calculated couplings with measured ones."], "structure": {"cell": {"a": 6.128, "c": 13.409}, "sites": [["Y", "4c", 0, 0.5, 0], ["Ru", "2a", 0, 0, 0], ["Ru", "4d", 0, 0.5, 0.25], ["Ru", "4e", 0, 0, 0.3203], ["Ga", "2b", 0, 0, 0.5], ["Ga", "16m", 0.209, 0.209, 0.1493]], "relaxed_in": "r²SCAN", "starting_structure": "a calculated one, made by putting other elements into a structure from the Materials Project or the Crystallography Open Database and relaxing it with the learned potential PET-OMat"}, "values": {"sites": {"Ru1": {"isomer_shift_mm_per_s": -0.38, "quadrupole_coupling_mm_per_s": 0.09, "Vzz_1e21_V_per_m2": 1.17, "asymmetry": 0, "Vzz_axis": "along c"}, "Ru2": {"isomer_shift_mm_per_s": -0.56, "quadrupole_coupling_mm_per_s": -0.52, "Vzz_1e21_V_per_m2": -6.74, "asymmetry": 0, "Vzz_axis": "along c"}, "Ru3": {"isomer_shift_mm_per_s": -0.65, "quadrupole_coupling_mm_per_s": -0.37, "Vzz_1e21_V_per_m2": -4.78, "asymmetry": 0, "Vzz_axis": "along c (towards a neighbouring Ga)"}}, "mean_isomer_shift_mm_per_s": -0.56}, "ground_state": {"method": "r²SCAN", "program": "dft", "energy_above_hull_meV_per_atom": 0, "magnetic_order": "none"}, "notes_on_the_results": {"notes": ["By Löwdin's projections, Ru1's d orbitals hold 7.44 electrons, and dxy + dx²−y² − (dxz + dyz)/2 − dz² is +0.01, with z along the axis of Vzz; Ru2's d orbitals hold 7.52 electrons, and dxy + dx²−y² − (dxz + dyz)/2 − dz² is −0.13, with z along the axis of Vzz; Ru3's d orbitals hold 7.47 electrons, and dxy + dx²−y² − (dxz + dyz)/2 − dz² is −0.19, with z along the axis of Vzz. These counts move charge from anions to cations, so they compare only between sites with like neighbours, and to about 0.03 electron. A positive imbalance makes Vzz more positive, but uneven p orbitals, which aren't counted, often outweigh it."]}, "run_times": {"this_property": ["r²SCAN single point with electric field gradients (16 atoms, 864 k-points): 14 s on 16 vCPUs (AMD EPYC).", "r²SCAN single point with electric field gradients (16 atoms, 392 k-points): 31 s on 4 vCPUs (AMD EPYC).", "r²SCAN single point (16 atoms, 392 k-points): 49 s on 4 vCPUs (AMD EPYC).", "Together these used 9.1 vCPU-minutes."]}}